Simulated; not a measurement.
{"formula": "W5B21", "space_group": "P6_3/m", "property": "relaxed structure and ground state", "method": {"name": "PBE+D3", "program": "dft", "in_general": "The crystal is relaxed with density functional theory in a plane-wave PAW code, using PBE+D3, with spin. That is PBE, a GGA functional, with the D3(BJ) correction for dispersion forces. DFT starts from a learned potential's guess (PET-MAD or PET-OMat) where that lies near the starting structure, and from the starting structure too where the guess goes far. A few collinear magnetic orders are tried wherever a moment survives, and the relaxation keeps the starting symmetry unless such an order lowers it. All this is at 0 K, for perfectly ordered crystals, without zero-point energy, spin–orbit coupling or a Hubbard U.", "caveats": ["The compound usually called WB₄ is really about WB₄.₂, with triangles of B in place of a third of the W on one site, at random. This is an ordered model of it. Stoichiometric WB₄, made under high pressure, is calculated apart."]}, "structure": {"cell": {"a": 8.936, "c": 6.316}, "sites": [["W", "2a", 0, 0, 0.25], ["W", "2c", "1/3", "2/3", 0.25], ["W", "6h", -0.0015, 0.3352, 0.25], ["B", "6h", 0.5476, 0.3361, 0.25], ["B", "12i", 0.111, 0.2228, 0.0018], ["B", "12i", 0.1109, 0.5539, -0.0051], ["B", "12i", 0.2198, 0.4439, -0.0039]], "relaxed_in": "PBE+D3", "starting_structure": "a guess, made by ordering the partly filled sites of the structure that Lech et al. measured in 2015", "before_relaxation": {"space_group": "P6_3/m", "cell": {"a": 9.008, "c": 6.336}, "sites": [["W", "2a", 0, 0, 0.25], ["W", "2c", "1/3", "2/3", 0.25], ["W", "6h", 0, 0.3333, 0.25], ["B", "6h", 0.5479, 0.3333, 0.25], ["B", "12i", 0.1106, 0.2211, 0], ["B", "12i", 0.1122, 0.5561, 0], ["B", "12i", 0.2228, 0.4455, 0]]}}, "values": {"volume_Å3_per_atom": 8.4, "density_g_per_cm3": 8.72, "formation_energy_eV_per_atom": -0.248, "band_gap_eV": 0.0, "magnetic_order": "none"}, "notes_on_the_results": {"notes": ["Relaxed W₅B₂₁: space group P6_3/m, 52 atoms in the primitive cell, 8.40 Å³ per atom, 8.72 g/cm³", "Neighbours: W1 and W2 have 12 B at 2.33 to 2.36 Å and 3 W at 2.98 to 3.00 Å. W3 has 14 B at 2.30 to 2.62 Å and 2 W at 2.98 and 3.00 Å. B1 has 6 B (2 at 1.80, 2 at 1.83 and 2 at 1.86 Å) and 2 W at 2.57 and 2.62 Å. B2 has 3 B (1 at 1.71 and 2 at 1.72 Å) and 4 W (1 at 2.33, 1 at 2.34 and 2 at 2.35 Å). B3 and B4 have 4 B at 1.69 to 1.83 Å and 3 W at 2.30 to 2.36 Å.", "Formation energy: −0.248 eV per atom, from bcc W (space group Im-3m) and α-rhombohedral B (space group R-3m).", "Magnetism: no moments. No lower state came from starting with parallel or opposed spins.", "Band gap (PBE+D3): none, so it is a metal. The density of states at the Fermi level, averaged over about 0.1 eV, is 0.12 per eV per atom."]}, "run_times": {"this_calculation": ["The learned potential PET-MAD, first guess at the structure, which DFT may not use (52 atoms): 17 s on 4 vCPUs (Intel Xeon).", "PBE+D3 single point (52 atoms, 36 k-points, spin-polarised): 32 s on 4 vCPUs (AMD EPYC).", "PBE+D3 single point, 10 runs: from 6 s (52 atoms, 96 k-points, light settings) to 31 s (52 atoms, 96 k-points, spin-polarised, light settings) on 16 vCPUs, summing to 3.5 min.", "PBE+D3 relaxation (52 atoms, 150 k-points, 6 steps): 14 s on 16 vCPUs (AMD EPYC).", "PBE+D3 single point with band energies (52 atoms, 175 k-points, bands at 96 k-points): 43 s on 16 vCPUs (AMD EPYC).", "s-dftd3, D3 dispersion energies at several volumes (52 atoms): 1 s on 4 vCPUs (Intel Xeon).", "Together these used 74 vCPU-minutes."]}}